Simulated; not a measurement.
{"formula": "CrCo2GaC", "space_group": "P4/mmm", "property": "electric field gradients and quadrupole couplings", "method": {"name": "r²SCAN", "program": "dft", "known_error": "In our tests on 74 crystals, none a known magnet or with a U, 83 quadrupole couplings lay typically 10% from the measured ones, but small ones can be far off, and in four salts with nearly degenerate d orbitals Fe's Mössbauer splittings were mostly 1.6 to 3 times too large."}, "notes": ["The gradients are for atoms at rest. Vzz is the tensor's principal value of largest size. A coupling is the size of eQVzz/h, for the isotope's tabulated quadrupole moment Q (Stone, IAEA, INDC(NDS)-0833, 2021).", "The gradients are those of the magnetic state, whose order, uneven filling of the orbitals or slight distortion can give a site a gradient or an asymmetry that the structure's symmetry forbids. Where it makes a site's atoms differ, the largest is given. An NQR line leaves out the hyperfine field of that order, which would split it.", "The remaining notes are on the crystal's structure and ground state.", "r²SCAN puts the magnetic metals Cr, Fe and Co too low in energy beside many of their compounds, so one that has been made can seem unstable, most of all where that element is among its competing phases.", "r²SCAN can give a metal moments that are too large, or that the real one lacks, and can choose the wrong order."], "caution": "Some of these results are doubtful; see the notes after them.", "values": {"sites": {"Cr": {"Vzz_1e21_V_per_m2": -10.6, "asymmetry": 0.0, "isotope": "53Cr", "quadrupole_coupling_size_MHz": 38.5, "highest_NQR_line_MHz": 19.2}, "Co": {"Vzz_1e21_V_per_m2": 4.67, "asymmetry": 0.52, "isotope": "59Co", "quadrupole_coupling_size_MHz": 47.4, "highest_NQR_line_MHz": 9.87}, "Ga": {"Vzz_1e21_V_per_m2": 2.79, "asymmetry": 0.0, "Vzz_axis": "along c", "isotope": "69Ga", "quadrupole_coupling_size_MHz": 11.5, "highest_NQR_line_MHz": 5.77}, "C": {"Vzz_1e21_V_per_m2": -1.08, "asymmetry": 0.0}}}, "structure": {"cell": {"a": 3.768, "c": 3.817}, "sites": [["Cr", "1a", 0, 0, 0], ["Co", "2e", 0, 0.5, 0.5], ["Ga", "1c", 0.5, 0.5, 0], ["C", "1b", 0, 0, 0.5]], "relaxed_in": "r²SCAN", "starting_structure": "a calculated one from the Alexandria database"}, "ground_state": {"method": "r²SCAN", "program": "dft", "energy_above_hull_meV_per_atom": 90, "magnetic_order": "ferromagnetic"}, "notes_on_the_results": {"notes": ["By Löwdin's projections, Ga's p orbital along the axis of Vzz holds 0.80 electrons, and the two across it 0.85 each on average. These counts move charge from anions to cations, so they compare only between sites with like neighbours, and to about 0.03 electron. In our tests an imbalance of under 0.2 electron followed the gradient poorly.", "At Cr, Co and C, a coarser mesh of k-points may change the gradient by up to a quarter, or by 0.04 × 10²¹ V/m² where it is small."]}, "run_times": {"this_property": ["r²SCAN single point with electric field gradients (5 atoms, 7,168 k-points, spin-polarised): 70 s on 16 vCPUs (Intel Xeon).", "r²SCAN single point with electric field gradients (5 atoms, 3,380 k-points, spin-polarised): 2.2 min on 4 vCPUs (Intel Xeon).", "r²SCAN single point (5 atoms, 1,568 k-points, spin-polarised): 79 s on 4 vCPUs (Intel Xeon).", "Together these used 33 vCPU-minutes."]}}